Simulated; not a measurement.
{"title": "Ligand's removal by adsorbed hydrogen, on bare Co(0001): first HNMe₂ dissociates at a bond to H; and in this step the two parts join again and leave", "sort": "ligand's removal by adsorbed hydrogen", "process": "Steps of this sort occur in the reducing step of a metal's deposition. These molecules and this surface are one of many combinations that were calculated for comparison, and need not be a working process.", "equation": "NMe₂* + H* → HNMe₂", "notation": "A star marks what is bound to the surface.", "surface": "bare Co(0001), carrying the product of HNMe₂ → NMe₂* + H*", "molecules": ["HNMe₂, dimethylamine"], "series": [{"series": "on several surfaces: first HNMe₂ dissociates at a bond to H; and in this step the two parts join again and leave", "what_changes": "the surface", "here": "bare Co(0001)"}, {"series": "on bare Co(0001): first HL dissociates at a bond to H; and in this step the two parts join again and leave", "what_changes": "the ligand L", "here": "NMe₂"}], "method": {"slab": "The slab was cut from the bulk crystal, with 4 atomic layers. The lowest 2 are held at the bulk's places. The cell has r²SCAN+rVV10's own lattice constants. For this record DFT relaxed all but the 32 held atoms of the slab's 74 (Co₆₄C₂H₇N), in a periodic cell of 9.85 by 9.85 Å at 120° (0.84 nm²) that is 22.5 Å high.", "dft": "Plane-wave PAW DFT in our DFT code, with a cutoff of 510 eV (around which the plane waves fade out), a 3×3 mesh of k-points shifted from Γ by 0.5 and 0.5 of a step, Gaussian smearing of 0.2 eV and a dipole correction. Each gas is one molecule in a box, at the same cutoff. Structures were converged on r²SCAN+rVV10's own forces, to 0.03 eV/Å unless a doubt says otherwise, by our optimiser, in which a learned potential only chooses the next point. Each energy is then a single point with a search for lower electronic states, magnetic ones included. That search keeps the metal's magnetic order.", "search": "Paths were searched with the potential PET-OMat (PET-OMat-S 1.0, learned from PBE with spin), with D3(BJ) added. From 1 choice of reacting atoms it relaxed 189 poses with the bonds half made, tried to climb from 1 of them to saddles, and drove the bonds from 20 other starts, and found 21 paths, repeats included. A second learned potential made 115 further searches for saddles. The path that is given began as the second potential's proposal. 3 of the lowest paths were then tried in DFT. The record gives one that runs downhill from the gas if there is one, and otherwise the lowest, preferring those without side reactions. Each saddle has a negative curvature in DFT, and was followed down on both sides. A lower path, or another reaction altogether, may exist.", "zero_point_terms": "They are harmonic, from the vibrations of 15 atoms at and around the reacting bonds, with all the others held. Each is for r²SCAN+rVV10's own states, and needn't suit a method whose value is between others."}, "known_errors": ["Too few measurements were found to check this sort of step. Against the barrier to H₂'s desorption from Cu(111), derived from experiments, r²SCAN+rVV10 was 0.10 eV too high (11% of its size). On the same structures the error was 0.01 eV (1%) in rev-vdW-DF2, 0.01 eV (1%) in RPBE.", "In 97 random steps of this kind, searched with one potential, a second search with twice the tries found a path more than 0.1 eV lower, or one with no barrier, in 16, where barriers averaged 0.9 eV. Three slower ones hadn't ended, and neither search can find a mechanism that wasn't among its routes.", "On our structures, mostly of non-metals, VASP's single points repeated 133 of r²SCAN+rVV10's barriers to 0.008 eV on average (1% of their mean size), and 159 reaction energies to 0.012 eV (1%). A finer k-mesh moved such values by under 0.01 eV on average (under 1%), and by 0.17 eV at most.", "Energies are electronic ones, extrapolated to no smearing, with no zero-point, thermal or entropy terms and no spin–orbit coupling. They hold for this slab and coverage, and the slab's size wasn't varied for this case."], "reacting_bonds": {"site_and_mechanism": "from neighbouring sites", "bonds_to_form": ["H71–N66"], "bonds_free_to_break_or_stay": ["H71–Co51", "H71–Co52", "H71–Co63", "N66–Co60", "N66–Co64"]}, "outcome": "One saddle was found on the path. The path's largest rise is from the surface before the step to the products apart.", "values": [{"quantity": "barrier", "definition": "The energy of the saddle less that of the surface before the step.", "eV": {"r²SCAN+rVV10": 1.24, "rev-vdW-DF2": 1.1, "RPBE": 1.08}, "agreement": "The slab's 2 methods with dispersion span 0.14 eV, or 11% of r²SCAN+rVV10's value.", "zero_point_term_to_add_eV": {"r²SCAN+rVV10": -0.02}}, {"quantity": "reverse barrier", "definition": "The energy of the saddle less that of the path's end.", "eV": {"r²SCAN+rVV10": 1.15, "rev-vdW-DF2": 1.15, "RPBE": 1.43}, "agreement": "The slab's 2 methods with dispersion span 0.00 eV, or 0% of r²SCAN+rVV10's value.", "zero_point_term_to_add_eV": {"r²SCAN+rVV10": -0.23}}, {"quantity": "largest rise", "definition": "Each method's own largest rise from one state to a later one, between the reactants and the products, among the states that it calculated. In r²SCAN+rVV10 it's from the surface before the step to the products apart.", "eV": {"r²SCAN+rVV10": 1.31, "rev-vdW-DF2": 1.1, "RPBE": 1.08}, "agreement": "The slab's 2 methods with dispersion span 0.21 eV, or 16% of r²SCAN+rVV10's value.", "zero_point_term_to_add_eV": {"r²SCAN+rVV10": 0.14}}, {"quantity": "reaction energy", "definition": "The energy of the products apart less that of the surface before the step. It's negative where the step releases energy. The surface after was relaxed from this path's end, and may not be in its lowest form.", "eV": {"r²SCAN+rVV10": 1.31, "rev-vdW-DF2": 1.03, "RPBE": -0.13}, "zero_point_term_to_add_eV": {"r²SCAN+rVV10": 0.14}}, {"quantity": "reaction energy before anything leaves", "definition": "The energy of the path's end less that of the surface before the step.", "eV": {"r²SCAN+rVV10": 0.09, "rev-vdW-DF2": -0.05, "RPBE": -0.35}, "zero_point_term_to_add_eV": {"r²SCAN+rVV10": 0.21}}, {"quantity": "desorption energy of what leaves", "definition": "The energy of the products apart less that of the path's end. It includes the surface's relaxation afterwards, and no barrier to it was searched for.", "eV": {"r²SCAN+rVV10": 1.22, "rev-vdW-DF2": 1.07, "RPBE": 0.23}, "zero_point_term_to_add_eV": {"r²SCAN+rVV10": -0.07}}], "rate_constants": {"about": "log₁₀ of rates in s⁻¹ over one saddle at one site, by harmonic transition-state theory. Each takes its method's energies, and r²SCAN+rVV10's quantum vibrations of the atoms that the zero-point terms cover, with those under 50 cm⁻¹ raised to that. The spread is that of the methods with dispersion. It isn't the whole error, since tunnelling, other paths, anharmonic motion and the other atoms' entropy are left out. None is given where a barrier is too low for the theory, or from a molecule that the method binds by under 3kT. They haven't been checked against measurements, and aren't rates of growth or etching.", "tables": [{"of": "From the surface before the step over the saddle.", "rates": [{"celsius": 100, "log10_per_second": {"r²SCAN+rVV10": -3.5, "rev-vdW-DF2": -1.7, "RPBE": -1.3}, "spread_in_decades": 1.8}, {"celsius": 200, "log10_per_second": {"r²SCAN+rVV10": 0.0, "rev-vdW-DF2": 1.5, "RPBE": 1.8}, "spread_in_decades": 1.5}, {"celsius": 300, "log10_per_second": {"r²SCAN+rVV10": 2.4, "rev-vdW-DF2": 3.6, "RPBE": 3.8}, "spread_in_decades": 1.2}, {"celsius": 400, "log10_per_second": {"r²SCAN+rVV10": 4.0, "rev-vdW-DF2": 5.1, "RPBE": 5.3}, "spread_in_decades": 1.1}]}, {"of": "Backwards from the path's end over the saddle. The molecule can desorb instead, so this doesn't rank gases by how readily they react.", "rates": [{"celsius": 100, "log10_per_second": {"r²SCAN+rVV10": -0.1, "rev-vdW-DF2": -0.1, "RPBE": -3.8}, "spread_in_decades": 0.0}, {"celsius": 200, "log10_per_second": {"r²SCAN+rVV10": 2.6, "rev-vdW-DF2": 2.6, "RPBE": -0.3}, "spread_in_decades": 0.0}, {"celsius": 300, "log10_per_second": {"r²SCAN+rVV10": 4.4, "rev-vdW-DF2": 4.4, "RPBE": 2.0}, "spread_in_decades": 0.0}, {"celsius": 400, "log10_per_second": {"r²SCAN+rVV10": 5.7, "rev-vdW-DF2": 5.7, "RPBE": null}, "spread_in_decades": 0.0}]}]}, "notes": ["A separate search over sites and conformers found no product of this equation alone that lies more than 0.05 eV below this path's."], "states": {"about": "All of these are r²SCAN+rVV10's, unless a key names another method. An atom's number is its place in the cell, and a bonded neighbour is any atom within about 1.3 times the sum of the covalent radii, which at a saddle can be a mere contact. Energies count from the surface before the step, with any arriving gas far away. An imaginary wavenumber is from DFT's curvature along a direction that the optimiser's model gave, so its size is a lower limit. Atoms' moments are Hirshfeld's. Where a molecule has no bound empty level, its LUMO is a state of its box. A d band's centre is taken from 10 eV below the Fermi level to 5 eV above. The dipole is the whole cell's, and is positive where its positive end is on top.", "in_order": [{"state": "the surface before the step", "is": "a minimum", "energy_eV": 0.0, "lengths_Å": {"H71–N66": 4.03, "H71–Co51": 1.75, "H71–Co52": 1.76, "H71–Co63": 1.75, "N66–Co60": 1.99, "N66–Co64": 2.0}, "bonded_neighbours_Å": {"Co51": "H71 1.75, 9 Co at 2.42 to 2.48", "Co52": "H71 1.76, 9 Co at 2.40 to 2.49", "Co60": "N66 1.99, 9 Co at 2.44 to 2.54", "Co63": "H71 1.75, 9 Co at 2.40 to 2.48", "Co64": "N66 2.00, 9 Co at 2.44 to 2.52", "N66": "C67 1.47, C65 1.47, Co60 1.99, Co64 2.00", "H71": "Co63 1.75, Co51 1.75, Co52 1.76"}, "bader_charges_e": {"Co51": 0.07, "Co52": 0.07, "Co60": 0.19, "Co63": 0.08, "Co64": 0.2, "N66": -1.11, "H71": -0.37}, "moments_muB": {"cell": 115.05, "Co51": 1.76, "Co52": 1.77, "Co60": 1.77, "Co63": 1.77, "Co64": 1.8, "N66": 0.08, "H71": 0.0}, "work_function_eV": 4.26, "d_band_centres_from_the_fermi_level_eV": {"Co51": -1.81, "Co52": -1.83, "Co60": -1.74, "Co63": -1.85, "Co64": -1.75}, "cell's_moment_by_method_muB": {"r²SCAN+rVV10": 115.0, "rev-vdW-DF2": 105.8, "RPBE": 106.9}, "dipole_e_Å": 0.42}, {"state": "the path's start", "is": "a minimum", "energy_eV": 0.02, "lengths_Å": {"H71–N66": 2.83, "H71–Co51": 3.11, "H71–Co52": 4.04, "H71–Co63": 1.77, "N66–Co60": 3.65, "N66–Co64": 1.97}, "other_bonds_since_the_reactants": "Co58–H71, Co62–H71 and Co63–N66 formed"}, {"state": "the saddle", "is": "a saddle", "energy_eV": 1.24, "lengths_Å": {"H71–N66": 1.51, "H71–Co51": 3.0, "H71–Co52": 3.32, "H71–Co63": 1.54, "N66–Co60": 3.79, "N66–Co64": 2.11}, "angles_deg": {"Co51–H71–N66": 107, "Co52–H71–N66": 62, "Co63–H71–N66": 85, "Co60–N66–H71": 122, "Co64–N66–H71": 119}, "imaginary_wavenumber_per_cm": 1154, "bonded_neighbours_Å": {"Co51": "9 Co at 2.38 to 2.47", "Co52": "9 Co at 2.34 to 2.49", "Co60": "9 Co at 2.37 to 2.50", "Co63": "H71 1.54, N66 2.06, 9 Co at 2.42 to 2.55", "Co64": "N66 2.11, 9 Co at 2.42 to 2.55", "N66": "C67 1.47, C65 1.47, Co63 2.06, Co64 2.11", "H71": "Co63 1.54"}, "bader_charges_e": {"Co51": -0.01, "Co52": 0.0, "Co60": -0.03, "Co63": 0.05, "Co64": 0.15, "N66": -1.03, "H71": 0.04}, "moments_muB": {"cell": 114.67, "Co51": 1.82, "Co52": 1.8, "Co60": 1.82, "Co63": 1.47, "Co64": 1.79, "N66": 0.0, "H71": -0.05}, "work_function_eV": 3.99, "dipole_e_Å": 0.54}, {"state": "the path's end", "is": "a minimum", "energy_eV": 0.09, "lengths_Å": {"H71–N66": 1.02, "H71–Co51": 4.13, "H71–Co52": 3.22, "H71–Co63": 2.9, "N66–Co60": 3.48, "N66–Co64": 2.13}, "bonded_neighbours_Å": {"Co51": "9 Co at 2.39 to 2.46", "Co52": "9 Co at 2.37 to 2.49", "Co60": "9 Co at 2.37 to 2.49", "Co63": "9 Co at 2.37 to 2.49", "Co64": "N66 2.13, 9 Co at 2.49 to 2.55", "N66": "H71 1.02, C65 1.47, C67 1.47, Co64 2.13", "H71": "N66 1.02"}, "bader_charges_e": {"Co51": -0.04, "Co52": -0.04, "Co60": -0.02, "Co63": -0.06, "Co64": 0.17, "N66": -1.05, "H71": 0.37}, "moments_muB": {"cell": 114.62, "Co51": 1.79, "Co52": 1.81, "Co60": 1.81, "Co63": 1.8, "Co64": 1.77, "N66": 0.01, "H71": -0.01}, "work_function_eV": 3.87, "dipole_e_Å": 0.6}, {"state": "the surface after the step", "is": "a minimum", "bonded_neighbours_Å": {"Co51": "9 Co at 2.39 to 2.46", "Co52": "9 Co at 2.39 to 2.46", "Co60": "9 Co at 2.39 to 2.46", "Co63": "9 Co at 2.39 to 2.46", "Co64": "9 Co at 2.39 to 2.46"}, "bader_charges_e": {"Co51": -0.02, "Co52": -0.02, "Co60": -0.02, "Co63": -0.02, "Co64": -0.02}, "moments_muB": {"cell": 114.57, "Co51": 1.8, "Co52": 1.8, "Co60": 1.8, "Co63": 1.8, "Co64": 1.8}, "work_function_eV": 5.11, "cell's_moment_by_method_muB": {"r²SCAN+rVV10": 114.6, "rev-vdW-DF2": 106.6, "RPBE": 107.5}, "dipole_e_Å": 0.02}, {"state": "the leaving gas", "is": "a molecule of C₂H₇N", "lengths_Å": {"H71–N66": 1.01}, "bonded_neighbours_Å": {"N66": "H71 1.01, C67 1.45, C65 1.45", "H71": "N66 1.01"}, "bader_charges_e": {"N66": -1.03, "H71": 0.34}, "homo_lumo_gap_eV": {"r²SCAN+rVV10": 5.14}}]}, "structures": {"about": "Positions in Å of the reacting groups and the atoms that hold them, with the vacuum along +z. The slab is periodic in its plane, so two bonded atoms may be printed a cell apart. The minima and saddles are r²SCAN+rVV10's.", "the path's start": "Co51 -1.22 4.98 11.97; Co52 -2.44 7.13 11.96; Co58 -4.93 2.83 12.01; Co60 -7.40 7.12 11.97; Co62 -2.47 2.85 12.02; Co63 -3.69 4.99 12.20; Co64 -4.91 7.12 12.13; C65 -5.38 5.53 14.60; N66 -4.36 6.12 13.74; C67 -3.34 6.70 14.62; H68 -4.94 4.76 15.25; H69 -5.87 6.29 15.23; H70 -6.19 5.03 14.04; H71 -3.69 3.45 13.08; H72 -3.78 7.46 15.28; H73 -2.53 7.18 14.06; H74 -2.89 5.91 15.24", "the saddle": "Co51 -1.22 4.98 11.97; Co52 -2.42 7.13 11.94; Co58 -4.94 2.84 11.99; Co60 -7.39 7.12 11.98; Co62 -2.47 2.86 12.01; Co63 -3.68 4.99 12.11; Co64 -4.90 7.08 12.18; C65 -5.43 5.45 14.67; N66 -4.31 5.92 13.84; C67 -3.32 6.55 14.72; H68 -5.06 4.85 15.52; H69 -5.99 6.31 15.05; H70 -6.12 4.82 14.10; H71 -3.71 4.55 13.59; H72 -3.75 7.45 15.17; H73 -2.42 6.85 14.16; H74 -3.00 5.86 15.51", "the path's end": "Co51 -1.24 4.98 11.99; Co52 -2.45 7.11 11.96; Co58 -4.93 2.85 11.99; Co60 -7.41 7.11 11.97; Co62 -2.47 2.85 11.99; Co63 -3.69 4.97 11.96; Co64 -4.93 7.11 12.22; C65 -6.16 6.78 15.00; N66 -4.87 7.07 14.35; C67 -4.22 8.23 14.99; H68 -6.04 6.71 16.09; H69 -6.86 7.58 14.77; H70 -6.56 5.84 14.61; H71 -4.26 6.27 14.49; H72 -4.80 9.13 14.76; H73 -3.22 8.36 14.59; H74 -4.17 8.10 16.08"}, "run_times": ["search for the lowest product with the learned potential PET-OMat and D3(BJ), 2 runs (74 atoms): 75 to 197 s each on 16 vCPUs (AMD EPYC).", "first guesses at the step's saddles with the learned potential PET-OMat and D3(BJ), 2 runs (74 atoms): 165 to 316 s each on 16 vCPUs (AMD EPYC).", "relaxations with a learned potential, and not DFT, 2 runs (64 to 74 atoms): 2 to 32 s each on one shared H100.", "checks of the proposed structures with the learned potential PET-OMat and D3(BJ), 3 runs (74 atoms): 12 to 64 s each on 8 vCPUs (AMD EPYC, Intel Xeon).", "r²SCAN+rVV10 relaxation in our DFT code, with the learned potential PET-OMat choosing the steps, 9 runs (64 to 74 atoms): 363 to 833 s each on 16 vCPUs (AMD EPYC, Intel Xeon).", "r²SCAN+rVV10 single point in our DFT code, with a search for lower electronic states, 12 runs (64 to 74 atoms): 251 to 594 s each on 16 vCPUs (AMD EPYC, AMD EPYC 9755, Intel Xeon).", "r²SCAN+rVV10 relaxation of a molecule in our DFT code, with the learned potential PET-MAD choosing the steps, 3 runs (10 atoms): 24 to 27 s each on 8 vCPUs (AMD EPYC).", "r²SCAN+rVV10 single point of a molecule in our DFT code, with a search for lower electronic states, 3 runs (10 atoms): 20 to 69 s each on 8 vCPUs (AMD EPYC, Intel Xeon).", "search for the step's paths with the learned potential PET-OMat and D3(BJ) (74 atoms): 858 s on 16 vCPUs (AMD EPYC).", "searches for saddles and their ends with a learned potential, and not DFT, 3 runs (74 atoms): 2 to 73 s each on one shared H100.", "turning groups about their bonds, with no energies: 2 s on 4 vCPUs (AMD EPYC).", "r²SCAN+rVV10 search for saddles and their ends in our DFT code, with the learned potential PET-OMat choosing the steps (74 atoms): 3,356 s on 16 vCPUs (AMD EPYC).", "rev-vdW-DF2 single point of a molecule in our DFT code, with a search for lower electronic states (10 atoms): 58 s on 8 vCPUs (Intel Xeon).", "RPBE single point of a molecule in our DFT code, with a search for lower electronic states (10 atoms): 7 s on 8 vCPUs (AMD EPYC).", "rev-vdW-DF2 single point in our DFT code, with a search for lower electronic states (74 atoms): 144 s on 16 vCPUs (AMD EPYC).", "RPBE single point in our DFT code, with a search for lower electronic states (74 atoms): 146 s on 16 vCPUs (AMD EPYC).", "rev-vdW-DF2 single points on 3 structures in our DFT code, with a search for lower electronic states (74 atoms): 1,420 s on 16 vCPUs (Intel Xeon).", "RPBE single points on 3 structures in our DFT code, with a search for lower electronic states (74 atoms): 2,142 s on 16 vCPUs (Intel Xeon).", "r²SCAN+rVV10 force constants by finite differences in our DFT code, 4 runs (64 to 74 atoms): 1,170 to 5,665 s each on 16 vCPUs (AMD EPYC).", "r²SCAN+rVV10 force constants by finite differences in our DFT code (10 atoms): 480 s on 8 vCPUs (Intel Xeon)."]}